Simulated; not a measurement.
{"formula": "CeIrSi", "space_group": "P2_13", "property": "magnetic ground state among collinear orders", "method": {"name": "r²SCAN", "program": "dft", "known_error": "On compounds of Ce, Yb and the actinides in our tests, it told rightly whether a magnet has a net moment or is an antiferromagnet in 29 of 41, and gave moments to 30 of 43 that have no magnetic order."}, "notes": ["The moments are spins alone, and a site's is that within a sphere whose radius is about 0.4 of its atom's shortest bond.", "r²SCAN leaves the 4f electron of trivalent Ce at the Fermi level, which can make an insulator a metal. A partly filled 4f shell has several states in r²SCAN, and a calculation can end in one that is up to 0.1 eV per atom above the lowest.", "r²SCAN can give a metal moments that are too large, or that the real one lacks, and can choose the wrong order.", "The moment on Ce is the spin alone, without the orbital moment, which opposes the spin and is usually larger."], "caution": "Some of these results are doubtful; see the notes after them.", "values": {"magnetic_order": "antiferromagnetic", "kind_of_order_is_decided_in_this_method": false, "net_moment_μB_per_formula_unit": 0.0, "site_moments_μB": {"Ce": [0.92, -0.92]}, "list_of_orders": [{"order": "the ground state's order (spins opposed in 2/3 of the Ce–Ce pairs at 3.89 Å, 1/3 at 5.84 Å and 2/3 at 6.03 Å)", "energy_meV_per_magnetic_atom": -1.6}, {"order": "spins opposed in 2/3 of the Ce–Ce pairs at 3.89 Å, 2/3 at 5.84 Å and 1/3 at 6.03 Å", "energy_meV_per_magnetic_atom": -1.0}, {"order": "spins opposed in 2/3 of the Ce–Ce pairs at 3.89 Å, 1/3 at 5.84 Å and 1/3 at 6.03 Å", "energy_meV_per_magnetic_atom": -0.7}, {"order": "spins opposed in half of the Ce–Ce pairs at 3.89 Å, half at 5.84 Å and half at 6.03 Å", "energy_meV_per_magnetic_atom": -0.2}, {"order": "parallel spins", "energy_meV_per_magnetic_atom": 0}]}, "structure": {"cell": {"a": 6.344}, "sites": [["Ce", "4a", 0.1179, 0.1179, 0.1179], ["Ir", "4a", 0.8182, 0.8182, 0.8182], ["Si", "4a", 0.4103, 0.4103, 0.4103]], "relaxed_in": "r²SCAN", "starting_structure": "a measured one from the Crystallography Open Database"}, "ground_state": {"method": "r²SCAN", "program": "dft", "energy_above_hull_meV_per_atom": 0}, "notes_on_the_results": {"notes": ["By their coarse meshes of k-points, the list's energies can be several meV off.", "The magnetic order is undecided, since the lowest states are too close to rank with confidence. One of them has a net moment of 0.5 μB per formula unit, and the values are for another. Spins are opposed in 2/3 of the Ce–Ce pairs at 3.89 Å.", "This is the lowest state found from nine collinear starts. The list's distances and energies, per Ce, are from rougher runs with fewer k-points, on the structure relaxed from parallel spins. With the full k-points, and relaxed only where that promised a gain, this state lies 1.7 meV per Ce below parallel spins. Relaxing this order promised next to no gain, so its structure is the one to which the parallel start relaxed. The list leaves out further states, from −0.1 up.", "Its bands and formation energy have no values with spin–orbit coupling, since the further runs for that didn't find the crystal's magnetic state again.", "The sizes of their spin moments in μB with the coupling, and in brackets without it, are: Ce 0.90 (0.92)."]}}